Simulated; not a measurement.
{"formula": "TiS2", "space_group": "P-3m1", "property": "point defect", "of": {"defect": "interstitial S"}, "method": {"name": "DD-RSH-CAM supercell at one k-point, with the atoms held where r²SCAN+rVV10 left them after a search in PBEsol, and corrected for its size", "program": "VASP 6.6.1, with our DFT code for the band gap and the permittivities, and pydefect 0.10.1 for the correction", "known_error": "This sort of defect wasn't checked systematically, but donors' levels deeper than 0.1 eV were 0.4 eV from measured ones on average, and anion vacancies' 0.2 eV."}, "notes": ["Charges from +4 to −2 were calculated, in a supercell of 54 atoms whose images lie 10.2 Å apart. There, at one mean-value k-point, away from Γ, VASP relaxed 26 defect structures with PBEsol, and then, with r²SCAN+rVV10, the best at each charge that the defect held. A relaxation stops, often at its first step in the second functional, once it is predicted to gain under 4 meV more in the first or 8 meV in the second, and that gain is counted. One that runs out of steps may have up to 50 meV left. The size correction (after Kumagai and Oba) uses a static permittivity of 9 to 163 by axis.", "The search stops at a charge of +4, though the defect has more electrons to lose. So a level may be missing where the Fermi level is low.", "Only the nearest neighbours are listed, so longer bonds may be left out."], "caution": "The crystal's structure or ground state is in some doubt; see the notes after the results.", "structure": {"cell": {"a": 3.411, "c": 5.74}, "sites": [["Ti", "1a", 0, 0, 0], ["S", "2d", "1/3", "2/3", 0.2448]], "relaxed_in": "r²SCAN+rVV10", "starting_structure": "a measured one from the Crystallography Open Database"}, "values": {"host_band_gap_eV": 0.63, "stable_charges": [4, 0], "further_charges_may_be_stable": true, "transition_levels": [{"charges": "+4/0", "above_valence_band_eV": 0.38, "below_conduction_band_eV": 0.25}]}, "ground_state": {"method": "r²SCAN+rVV10", "program": "our DFT code", "energy_above_hull_meV_per_atom": 0, "magnetic_order": "none"}, "notes_on_the_results": {"notes": ["VASP then ran DD-RSH-CAM on five of the defect's structures and on the perfect cell, with the atoms held. Those are the states that were stable in r²SCAN or might become so, and the hybrid hasn't tested any other charge. The valence-band top is the perfect cell's highest level, moved by r²SCAN's step from its k-point to the true top, and the gap of 0.6 eV is DD-RSH-CAM's by our DFT code. DD-RSH-CAM's share of exact exchange falls from 100% at short range to 6% at long range, which is the inverse of the crystal's electronic permittivity, and is half way between at 0.4 Å. Where a band edge is made of d levels whose shell isn't full, DD-RSH-CAM's gap can be far too wide: by 1 to 3 eV in the monoxides from MnO to NiO (Liu et al., 2020, J. Phys.: Condens. Matter 32, 015502). In our tests it is 0.7 eV too wide in TiO₂, whose shell is empty, and in LiCoO₂, whose cobalt has no moment, it is 6.5 eV where HSE06 gives 4.2.", "As the Fermi level rises through the gap, the defect's charge goes from +4 to 0. (+4/0) lies 0.38 eV above the valence-band top and 0.25 eV below the conduction-band bottom. It takes more than one electron at once (negative U), and there the charge +3 lies 0.21 eV higher by a hydrogen-like estimate, +2 lies 0.33 eV higher and +1 lies at most 0.38 eV higher (as 0 with a free hole). No negative state was found to be stable in the gap.", "Counting from the valence-band top, the study from r²SCAN+rVV10's energies, in HSE06's gap of 0.6 eV, has (+4/0) at 0.40 eV. That puts (+4/0) 0.22 eV below HSE06's conduction-band bottom.", "At a charge of 0, it has 1 S at 2.05 Å and 2 Ti at 2.36 to 2.46 Å, and one S atom has moved 0.9 Å away from it. At a charge of +4, it has 3 S at 2.07 to 2.20 Å.", "The remaining notes are on the crystal's structure and ground state.", "In r²SCAN+rVV10, a gap as narrow as this crystal's is often half the real one, or less."]}, "run_times": {"this_property": ["Our DFT code, r²SCAN DFPT permittivity and Born charges with their ground state (3 atoms, 847 k-points, 1,372-point k-mesh for the density and further k-points of its own for the field's response): 52 s on 4 vCPUs (AMD EPYC).", "Our DFT code, RPA@r²SCAN dielectric matrix at one q-point with its ground state (3 atoms, 9 k-points, 519 empty bands, 150 eV screening cutoff): 3 s on 4 vCPUs (AMD EPYC).", "Our DFT code, DD-RSH-CAM single point, 2 runs (3 atoms, 288 k-points): 14 to 20 s each on 16 vCPUs (AMD EPYC).", "Our DFT code, DD-RSH-CAM's screened stand-in single point with band energies (3 atoms, 288 k-points, bands at 3 k-points): 28 s on 16 vCPUs (AMD EPYC).", "Our DFT code, r²SCAN single point, 2 runs (3 atoms): 4 s (196 k-points) and 5 s (847 k-points) on 4 vCPUs (AMD EPYC).", "Our DFT code, r²SCAN single point with band energies, 4 runs (3 atoms): from 4 s (450 k-points, bands at 6 k-points) to 6 s (450 k-points, bands at 232 k-points) on 4 vCPUs (AMD EPYC), summing to 20 s.", "Our DFT code, HSE06 single point with band energies (3 atoms, 288 k-points, bands at 3 k-points): 19 s on 16 vCPUs (AMD EPYC).", "Our DFT code, HSE06 single point (3 atoms, 288 k-points): 8 s on 16 vCPUs (AMD EPYC).", "Our DFT code, r²SCAN DFPT Γ-point phonons, permittivity and Born charges with their ground state (3 atoms, 847 k-points, 1,372-point k-mesh for the density and further k-points of its own for the field's response): 27 s on 16 vCPUs (AMD EPYC).", "pydefect, finite-size charge corrections, 28 runs: 2 to 4 s each on 4 vCPUs (AMD EPYC), summing to 88 s.", "Its runs, timed or not, include those on the perfect crystal, and the semilocal search for the defect's structures."]}}